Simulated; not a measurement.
{"formula": "Zr2Ni2Sn", "space_group": "P4/mbm", "property": "orbital make-up of the electronic states", "method": {"name": "r²SCAN, with Löwdin's projections of the states", "program": "our DFT code", "known_error": "In our tests on 61 crystals, our DFT code and VASP agreed within 0.05 eV on a centre and 1 point on a share nine times in ten, but another choice of orbitals often changes a share by 10 to 60% of itself, and typically moves a centre by 0.1 eV, or by 0.3 for an early metal's d and 0.7 for a metal's p."}, "notes": ["Our DFT code projects the states on free atoms' orbitals, made orthogonal by Löwdin's method, and our own script averages over energy, so counts and shares are approximate.", "A shell's centre is the mean energy of the middle 80% of its filled states, over all its element's atoms, and its marks are the means around their 10% and 90% points. Its count includes its share of the bonds, so a formally empty shell has one too.", "Energies are from the Fermi level, and states are counted down to −12 eV, or −17 for Zr 4d, Sn 5s and Sn 5p. A shell may have gaps between its marks, so its centre is a mean and needn't be a level. Weight in a distant band can pull a mark far out, and the centre too.", "Densities of states are of both spins, and are converged to about 5%, except beside narrow peaks and in dips. Those at the Fermi level are averaged over about 0.1 eV, so beside a steep edge they take in its tail.", "The rest of the states lies in shells that aren't named, such as most elements' outer s, or in no orbital, as between the atoms. Most metals' empty p shells aren't projected on, so their neighbours' counts and shares take in part of that weight.", "These states are calculated without spin–orbit coupling, which would split Sn 5p.", "The remaining notes are on the crystal's structure and ground state.", "A real form can lie above another if it is made at high pressure or temperature. DFT can also misrank two forms, as r²SCAN puts rutile above anatase, and hcp Co above bcc."], "values": {"filled_shells": {"Zr 4d": {"electrons_per_atom": 3.2, "centre_eV": -2.51, "lower_mark_eV": -5.0, "upper_mark_eV": -0.5}, "Ni 3d": {"electrons_per_atom": 8.8, "centre_eV": -2.28, "lower_mark_eV": -3.4, "upper_mark_eV": -1.2}, "Sn 5s": {"electrons_per_atom": 1.3, "centre_eV": -8.37, "lower_mark_eV": -9.6, "upper_mark_eV": -4.4}, "Sn 5p": {"electrons_per_atom": 3.0, "centre_eV": -3.46, "lower_mark_eV": -5.7, "upper_mark_eV": -0.9}}, "states_at_the_fermi_level_per_eV_per_atom": 0.46, "mean_states_per_eV_per_atom_in_ranges_from_the_fermi_level": {"−1.5 to 0 eV": 0.79, "−0.3 to 0 eV": 0.5, "0 to 0.3 eV": 0.46, "0 to 1.5 eV": 0.66}, "shares_at_the_fermi_level_percent": {"Zr 4d": 50, "Ni 3d": 25, "Sn 5p": 8, "Sn 5s": 1, "the rest": 16}, "states_at_the_fermi_level_per_eV_per_atom_of_its_element": {"Zr 4d": 0.58, "Ni 3d": 0.29, "Sn 5s": 0.02, "Sn 5p": 0.19}}, "structure": {"cell": {"a": 7.076, "c": 3.411}, "sites": [["Zr", "4g", 0.1693, 0.6693, 0], ["Ni", "4h", 0.3752, 0.8752, 0.5], ["Sn", "2b", 0, 0, 0.5]], "relaxed_in": "r²SCAN", "starting_structure": "a measured one from the Crystallography Open Database"}, "ground_state": {"method": "r²SCAN", "program": "our DFT code", "energy_above_hull_meV_per_atom": 46, "magnetic_order": "none"}, "notes_on_the_results": {"notes": ["Within 1.5 eV of the Fermi level the density of states, per eV and atom and averaged over about 0.1 eV, is highest (1.58) at the lower end of that range. Within 1.5 eV of the Fermi level it is lowest (0.39) at +0.40 eV.", "The remaining notes are on the crystal's structure and ground state.", "Another structure of this formula, one from the Materials Project in space group P4_2/mnm, lies 9 meV per atom below the crystal."]}, "run_times": {"this_property": ["Our DFT code, r²SCAN single point with density of states (10 atoms, 250 k-points, 1,900-point k-mesh for the density of states): 19 s on 16 vCPUs (AMD EPYC)."]}}